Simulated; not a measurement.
{"formula": "Sr2CuCl6", "space_group": "P2_1/c", "property": "effective masses", "method": {"name": "r²SCAN+rVV10 without spin–orbit coupling or phonons, as the bare bands' conductivity masses, averaged over each edge's carriers at 300 K", "program": "The DFT code and BoltzTraP2 26.3.1"}, "notes": ["A carrier's mass is the harmonic mean over directions.", "The distance to the next band is the least at one k-point, among the states within 0.1 eV of the edge.", "A density-of-states mass is that of one band with both spins which would hold as many carriers.", "The moments are held in their order, which a real crystal may have lost at 300 K. Another order, even of nearly the same energy, can halve or double a heavy mass.", "Coordinates of k are in the reciprocal axes of the conventional cell.", "The remaining notes are on the crystal's structure and ground state.", "Without a U, the gap in r²SCAN+rVV10 of a compound with moments on an open d shell can be several times too narrow.", "r²SCAN+rVV10 can choose the wrong magnetic order, or give one to a crystal that really has none."], "caution": "Some of these results are doubtful; see the notes after them.", "values": {"electron_mass_mₑ": 18, "electron_masses_by_direction_mₑ": {"at 7° from c": 9.6, "along b": 27, "at 7° from the normal to the bc plane": 35}, "electron_density_of_states_mass_mₑ": 10, "effective_density_of_conduction_states_at_300_K_per_cm3": 7.9e+20, "conduction_bottom_at": "near k = (0.2, 0, 0.13)", "distance_to_the_next_conduction_band_of_its_spin_eV": 0.0, "distance_to_the_conduction_bottom_of_the_other_spin_eV": 4.29, "hole_mass_mₑ": 12, "hole_masses_by_direction_mₑ": {"along b": 8.0, "at 11° from a": 11, "at 11° from the normal to the ab plane": 23}, "hole_density_of_states_mass_mₑ": 5.5, "effective_density_of_valence_states_at_300_K_per_cm3": 3.3e+20, "valence_top_at": "Γ", "distance_to_the_next_valence_band_of_its_spin_eV": 0.0, "distance_to_the_valence_top_of_the_other_spin_eV": 0.17}, "structure": {"cell": {"a": 6.254, "b": 7.757, "c": 10.873, "beta": 123.9}, "sites": [["Sr", "4e", 0.2878, 0.1157, 0.7396], ["Cu", "2a", 0, 0, 0], ["Cl", "4e", 0.1414, 0.0213, 0.243], ["Cl", "4e", 0.2244, 0.6812, 0.0552], ["Cl", "4e", 0.3631, 0.1532, 0.0473]], "relaxed_in": "r²SCAN+rVV10", "starting_structure": "a calculated one from the Alexandria database"}, "ground_state": {"method": "r²SCAN+rVV10", "program": "dft", "energy_above_hull_meV_per_atom": 6, "magnetic_order": "ferromagnetic", "kind_of_order_is_decided_in_this_method": false}, "notes_on_the_results": {"notes": ["HSE06 puts the conduction bottom at Γ, so the electrons' masses may differ from these.", "HSE06 puts the valence top in the other spin, so the holes' masses may differ from these.", "The gap of these bands, 1.02 eV, is well under HSE06's, 2.81, but HSE06 can overstate the gaps of such compounds, so either may be the nearer.", "The remaining notes are on the crystal's structure and ground state.", "The magnetic order is undecided, since the lowest states are too close to rank with confidence."], "on_the_method": {"known_error": "We have no test on magnets or on bands as narrow as its electrons' and holes', whose masses depend strongly on the functional, and whose real carriers often hop as small polarons."}}, "run_times": {"this_property": ["r²SCAN+rVV10 single point with band energies, 6 runs (18 atoms, 96 k-points, spin-polarised): from 36 s to 72 s (both of those: bands at 320 k-points) on 16 vCPUs, summing to 5.0 min.", "BoltzTraP2, band interpolation and Boltzmann transport (18 atoms, 8 bands, 264 irreducible k-points): 6 s on 4 vCPUs (AMD EPYC).", "Together these used 81 vCPU-minutes."]}}